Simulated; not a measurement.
{"formula": "Y2Pt3ZnGe4", "space_group": "P-4m2", "property": "relaxed structure and formation energy", "method": {"name": "r²SCAN", "program": "our DFT code", "known_error": "On alloys and other crystals with few anions or none in our tests, it missed measured formation enthalpies by 0.05 eV per atom and volumes by 1.5% on average. Its competing phases and elements may have used any of our builds. Put on one zero, their energies agreed within 0.13 meV per atom in nine of ten, but about one magnetic run in fifty ended in another state."}, "notes": ["A learned potential took the relaxation's first steps, and DFT finished it. No distortion of lower symmetry was looked for, except any that an order of spins or orbitals brings, so the crystal may be unstable against one.", "The values with spin–orbit coupling rest on a further run, with no atom moved. All the others leave it out. In our tests on six compounds, our DFT code and VASP differed by 0.01 eV per atom on average in the coupling's effect on the formation energy.", "The hull is built from a list of measured and predicted phases of these elements, in the same method. Most of those were relaxed by a learned potential and then loosely by DFT, which in a few left the potential's cell as it was.", "In our tests the cohesive energies of 22 transition metals missed by 0.4 eV per atom on average, and a compound carries its elements' errors in proportion.", "The states at the Fermi level are averaged over about 0.1 eV.", "A label such as Pt1 counts that element's sites, in the structure's order.", "The formation energy is relative to hcp Y (ferromagnetic in r²SCAN, unlike the real metal; the moments lower that metal by about 40 meV per Y atom), fcc Pt, hcp Zn and diamond Ge.", "Our list of phases has no other structure of this formula, so none was compared."], "structure": {"cell": {"a": 4.136, "c": 10.714}, "sites": [["Y", "2g", 0, 0.5, 0.2412], ["Pt", "1a", 0, 0, 0], ["Pt", "2g", 0, 0.5, 0.6339], ["Zn", "1b", 0.5, 0.5, 0], ["Ge", "1c", 0.5, 0.5, 0.5], ["Ge", "1d", 0, 0, 0.5], ["Ge", "2g", 0, 0.5, 0.8608]], "relaxed_in": "r²SCAN", "before_relaxation": {"source": "a calculated one from the Alexandria database", "space_group": "P-4m2", "cell": {"a": 4.163, "c": 10.837}, "sites": [["Y", "2g", 0, 0.5, 0.2405], ["Pt", "1a", 0, 0, 0], ["Pt", "2g", 0, 0.5, 0.6341], ["Zn", "1b", 0.5, 0.5, 0], ["Ge", "1c", 0.5, 0.5, 0.5], ["Ge", "1d", 0, 0, 0.5], ["Ge", "2g", 0, 0.5, 0.8602]]}}, "values": {"formation_energy_eV_per_atom": -0.859, "energy_above_hull_meV_per_atom": 18, "cohesive_energy_eV_per_atom": 5.09, "band_gap_eV": 0.0, "states_at_fermi_level_per_eV_per_atom": 0.27, "unenhanced_sommerfeld_coefficient_mJ_per_K2_per_mol_of_atoms": 0.64, "density_g_per_cm3": 10.14, "volume_Å3_per_atom": 18.33, "magnetic_order": "none", "formation_energy_with_spin_orbit_eV_per_atom": -0.847, "band_gap_with_spin_orbit_eV": 0.0, "states_at_fermi_level_with_spin_orbit_per_eV_per_atom": 0.28, "dimensions_of_bonding": 3, "is_polar": false, "nearest_neighbours_Å": {"Pt–Ge": 2.43, "Zn–Ge": 2.55, "Y–Ge": 3.12}, "neighbours": {"Y": "8 Ge (4 at 3.12 and 4 at 3.46 Å), 6 Pt (4 at 3.22 and 2 at 3.31 Å) and 2 Zn at 3.31 Å [1 more Ge at 4.08 Å]", "Pt1": "4 Ge at 2.55 Å, 4 Zn at 2.92 Å and 4 Y at 3.31 Å", "Pt2": "5 Ge (1 at 2.43 and 4 at 2.52 Å) and 4 Y at 3.22 Å", "Zn": "4 Ge at 2.55 Å, 4 Pt at 2.92 Å and 4 Y at 3.31 Å", "Ge1 and Ge2": "4 Pt at 2.52 Å, 4 Ge at 2.92 Å and 4 Y at 3.46 Å [distorted cuboctahedron]", "Ge3": "3 Pt (1 at 2.43 and 2 at 2.55 Å), 2 Zn at 2.55 Å and 4 Y at 3.12 Å"}, "lowest_mixture_of_other_formulas": [{"formula": "Y3Pt4Ge6", "space_group": "P2_1/m", "share_of_atoms": 0.542, "formation_energy_eV_per_atom": -0.942, "structure_is_from": "the Materials Project"}, {"formula": "YPtGe2", "space_group": "Immm", "share_of_atoms": 0.3, "formation_energy_eV_per_atom": -0.937, "structure_is_from": "the Materials Project"}, {"formula": "Pt7Zn12", "space_group": "Pbam", "share_of_atoms": 0.158, "formation_energy_eV_per_atom": -0.542, "structure_is_from": "the Materials Project"}], "energy_above_that_mixture_meV_per_atom": 18}, "notes_on_the_results": {"notes": ["No lower state came from starting with parallel spins."]}, "run_times": {"relaxation_and_ground_state": ["The learned potential PET-MAD, first guess at the structure, which DFT may not use (10 atoms): 15 s on 4 vCPUs (AMD EPYC).", "Our DFT code, r²SCAN single point, 5 runs (10 atoms): from 17 s (64 k-points, spin-polarised) to 46 s (486 k-points) on 4 vCPUs, summing to 2.5 min.", "Our DFT code, r²SCAN relaxation (10 atoms, 200 k-points, 8 steps): 67 s on 4 vCPUs (Intel Xeon).", "Our DFT code, r²SCAN relaxation (10 atoms, 486 k-points, 5 steps): 18 s on 16 vCPUs (AMD EPYC).", "Our DFT code, r²SCAN single point with band energies (10 atoms, 256 k-points, bands at 126 k-points): 13 s on 16 vCPUs (AMD EPYC).", "Our DFT code, r²SCAN single point with density of states (10 atoms, 147 k-points, 1,176-point k-mesh for the density of states): 37 s on 4 vCPUs (AMD EPYC).", "Our DFT code, r²SCAN+SOC single point with density of states (10 atoms, 147 k-points, 1,176-point k-mesh for the density of states): 26 s on 16 vCPUs (AMD EPYC).", "Together these used 33 vCPU-minutes."]}}